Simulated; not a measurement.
{"formula": "InAsS3", "space_group": "Pnma", "property": "point defect", "of": {"defect": "Se on As's site"}, "method": {"name": "DD-RSH-CAM supercell at one k-point, with the atoms held where r²SCAN+rVV10 left them after a search in PBEsol, and corrected for its size", "program": "VASP 6.6.1, with our DFT code for the band gap and the permittivities, and pydefect 0.10.1 for the correction", "known_error": "Seventeen donors' levels were 0.19 eV from measured ones on average, but the six deeper than 0.1 eV were 0.4 off and the worst 1.7."}, "notes": ["Charges from +1 to −1 were calculated, in a supercell of 60 atoms whose images lie 9.5 Å apart. There, at one mean-value k-point, away from Γ, VASP relaxed twelve defect structures with PBEsol, and then, with r²SCAN+rVV10, the best at each charge that the defect held. A relaxation stops, often at its first step in the second functional, once it is predicted to gain under 4 meV more in the first or 8 meV in the second, and that gain is counted. One that runs out of steps may have up to 50 meV left. The size correction (after Kumagai and Oba) uses a static permittivity of 12 to 30 by axis.", "Only the nearest neighbours are listed, so longer bonds may be left out.", "The remaining notes are on the crystal's structure and ground state.", "The gap in r²SCAN+rVV10 is typically 20 to 30% too narrow, by our tests."], "caution": "Some of these results are doubtful; see the notes after them.", "structure": {"cell": {"a": 9.501, "b": 3.68, "c": 13.216}, "sites": [["In", "4c", 0.1467, 0.25, 0.0414], ["As", "4c", 0.0479, 0.25, 0.634], ["S", "4c", 0.0011, 0.25, 0.8794], ["S", "4c", 0.1583, 0.25, 0.4807], ["S", "4c", 0.3162, 0.25, 0.2001]], "relaxed_in": "r²SCAN+rVV10", "starting_structure": "a guess, made by putting other elements into another crystal's structure, and relaxing or resizing it with learned potentials"}, "values": {"host_band_gap_eV": 1.87, "stable_charges": [1, 0, -1], "transition_levels": [{"charges": "+1/0", "above_valence_band_eV": 0.9, "below_conduction_band_eV": 0.98}, {"charges": "0/-1", "above_valence_band_eV": 1.03, "below_conduction_band_eV": 0.85}]}, "ground_state": {"method": "r²SCAN+rVV10", "program": "our DFT code", "energy_above_hull_meV_per_atom": 43, "magnetic_order": "none"}, "notes_on_the_results": {"notes": ["VASP then ran DD-RSH-CAM on three of the defect's structures and on the perfect cell, with the atoms held. Those are the states that were stable in r²SCAN or might become so, and the hybrid hasn't tested any other charge. The valence-band top is the perfect cell's highest level, moved by r²SCAN's step from its k-point to the true top, and the gap of 1.9 eV is DD-RSH-CAM's by our DFT code. DD-RSH-CAM's share of exact exchange falls from 100% at short range to 13% at long range, which is the inverse of the crystal's electronic permittivity, and is half way between at 0.4 Å.", "As the Fermi level rises through the gap, the defect's charge goes from +1 to 0, then −1. (+1/0) lies 0.90 eV above the valence-band top and 0.98 eV below the conduction-band bottom. (0/−1) lies 1.03 eV above the valence-band top and 0.85 eV below the conduction-band bottom.", "Counting from the valence-band top, the study from r²SCAN+rVV10's energies, in HSE06's gap of 1.7 eV, has (+1/0) at 0.74 eV; (0/−1) at 1.00 eV. That puts (+1/0) 0.92 eV and (0/−1) 0.66 eV below HSE06's conduction-band bottom.", "At a charge of +1, it has 3 S at 2.23 to 2.30 Å, where As had 3 S at 2.28 to 2.41 Å. At a charge of 0, with one unpaired electron and 75% of the atoms' spin on one Se and one S, it has 2 S at 2.23 Å, where As had 3 S at 2.28 to 2.41 Å (of which 1 S is now 2.88 Å away), and lies 0.4 Å off the site. At a charge of −1, it has 3 S at 2.30 to 2.46 Å, where As had 3 S at 2.28 to 2.41 Å, and lies 0.9 Å off the site.", "At a charge of +1, DD-RSH-CAM leaves a force of 0.7 eV/Å, net of any in the perfect cell, on an atom, so that state might gain up to some tenths of an eV by relaxing.", "The charge 0 is stable by only 0.07 eV, which is within this method's error, so it may not be stable at all.", "The remaining notes are on the crystal's structure and ground state.", "An estimate puts this formula's other structure higher. It rests on a stored DFT result in our DFT code's r²SCAN, shifted by a fit to the scale of our DFT code's r²SCAN+rVV10. Only the shift depends on a structure that a learned potential relaxed."]}, "run_times": {"this_property": ["Our DFT code, r²SCAN DFPT permittivity and Born charges with their ground state (20 atoms, 60 k-points, further k-points of its own for the field's response): 2.1 min on 16 vCPUs (AMD EPYC).", "Our DFT code, RPA@r²SCAN dielectric matrix at one q-point with its ground state (20 atoms, 3 k-points, 1,928 empty bands, 150 eV screening cutoff): 1.9 min on 16 vCPUs (Intel Xeon).", "Our DFT code, DD-RSH-CAM single point (20 atoms, 32 k-points): 93 s on 32 vCPUs (AMD EPYC).", "Our DFT code, DD-RSH-CAM's screened stand-in single point with band energies (20 atoms, 32 k-points, bands at 4 k-points): 1.7 min on 32 vCPUs (AMD EPYC).", "Our DFT code, r²SCAN single point, 2 runs (20 atoms): 17 s (20 k-points) and 25 s (84 k-points) on 4 vCPUs (AMD EPYC).", "Our DFT code, r²SCAN single point with band energies (20 atoms, 20 k-points, bands at 68 k-points): 10 s on 16 vCPUs (AMD EPYC).", "Our DFT code, r²SCAN single point with band energies, 3 runs (20 atoms, 20 k-points): from 14 s (bands at 7 k-points) to 28 s (bands at 18 k-points) on 4 vCPUs (AMD EPYC), summing to 58 s.", "Our DFT code, HSE06 single point with band energies (20 atoms, 32 k-points, bands at 3 k-points): 3.2 min on 32 vCPUs (Intel Xeon).", "Our DFT code, r²SCAN single point with band energies (20 atoms, 48 k-points, bands at 4 k-points): 23 s on 4 vCPUs (Intel Xeon).", "Our DFT code, r²SCAN DFPT Γ-point phonons, permittivity and Born charges with their ground state (20 atoms, 60 k-points, further k-points of its own for the field's response): 4.6 min on 16 vCPUs (Intel Xeon).", "pydefect, finite-size charge corrections, 13 runs: 2 s each on 4 vCPUs, summing to 26 s.", "Its runs, timed or not, include those on the perfect crystal, and the semilocal search for the defect's structures."]}}